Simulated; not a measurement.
{"formula": "C3H6K2N10O4", "space_group": "P-1", "property": "relaxed structure and formation energy", "method": {"name": "r²SCAN+rVV10", "program": "dft", "known_error": "On molecular and organic crystals with hydrogen in our tests, none with a Hubbard U, it put 14 formation energies 0.1 eV per atom below their measured enthalpies, and made volumes 5% too small, on average. Its competing phases and elements may have used any of our builds. Put on one zero, their energies agreed within 0.13 meV per atom in nine of ten, but about one magnetic run in fifty ended in another state."}, "notes": ["The hull is built from a list of measured and predicted phases of these elements, in the same method. Most of those were relaxed by a learned potential and then loosely by DFT, which in a few left the potential's cell as it was.", "The formation energy leaves out zero-point energy, which matters with so much hydrogen.", "An organic compound can lie far above the hull and still keep, since its bonds change only over high barriers.", "The groups are judged by their atoms' distances, and leave out bonds to metals.", "A label such as K1 counts that element's sites, in the structure's order.", "The formation energy is relative to bcc K, graphite, O₂ molecules, N₂ molecules and H₂ molecules.", "Our list of phases has no other structure of this formula, so none was compared.", "The gap in r²SCAN+rVV10 is typically 20 to 30% too narrow, by our tests."], "values": {"formation_energy_eV_per_atom": -0.418, "energy_above_hull_meV_per_atom": 297, "cohesive_energy_eV_per_atom": 4.35, "band_gap_eV": 3.1, "gap_is_direct": false, "least_direct_gap_eV": 3.12, "density_g_per_cm3": 1.99, "volume_Å3_per_atom": 10.85, "magnetic_order": "none", "covalent_groups_of_non_metals_per_formula_unit": {"C3N10O": 1, "H2O": 3}, "dimensions_of_bonding": 3, "is_polar": false, "nearest_neighbours_Å": {"O–H": 0.97, "N–N": 1.13, "O–N": 1.31, "C–N": 1.33, "K–O": 2.69}, "neighbours": {"K1": "4 O at 2.69 to 2.84 Å and 5 N at 2.78 to 3.13 Å [1 more N at 3.44 Å]", "K2": "5 O at 2.69 to 2.87 Å and 3 N (1 at 2.84, 1 at 3.02 and 1 at 3.22 Å) [4 more N at 3.67 to 3.76 Å]", "C1 and C2": "2 N at 1.33 to 1.36 Å and 1 C at 1.44 Å", "C3": "3 N (1 at 1.33, 1 at 1.34 and 1 at 1.40 Å)", "O1": "1 N at 1.31 Å and 1 K at 2.69 Å", "O2": "2 H at 0.97 and 0.98 Å (104° apart) and 2 K at 2.69 and 2.75 Å (K–O–K 99°)", "O3 and O4": "2 H at 0.98 to 0.99 Å (103 to 106° apart) and 3 K at 2.75 to 2.87 Å", "N1": "2 N at 1.31 and 1.34 Å (111° apart) and 2 K at 3.05 and 3.13 Å", "N2": "2 N at 1.31 and 1.34 Å (106° apart)", "N3": "1 O at 1.31 Å, 1 N at 1.34 Å and 1 C at 1.35 Å", "N4": "1 C at 1.33 Å, 1 N at 1.34 Å (C–N–N 107°) and 1 K at 2.78 Å", "N5": "1 C at 1.33 Å, 1 N at 1.37 Å (C–N–N 105°) and 2 K at 2.84 and 3.05 Å", "N6": "1 N at 1.13 Å and 2 K at 2.93 and 3.02 Å", "N7": "2 N at 1.13 and 1.23 Å (173° apart)", "N8": "2 C at 1.34 and 1.36 Å (101° apart) and 1 K at 3.22 Å", "N9 and N10": "1 N at 1.23 to 1.37 Å and 1 C at 1.33 to 1.40 Å (N–N–C 105 to 117°)", "H1": "1 O at 0.98 Å, facing 1 O at 1.74 Å (O–H···O 170°)", "H2": "1 O at 0.98 Å, facing 1 O at 1.78 Å (O–H···O 167°)", "H3": "1 O at 0.97 Å, facing 1 N at 2.05 Å (O–H···N 172°)", "H4, H5 and H6": "1 O at 0.98 to 0.99 Å, facing 1 N at 1.83 to 1.92 Å (O–H···N 166 to 174°)"}, "shortest_distances_of_other_pairs_Å": {"K–K": 3.56}, "lowest_mixture_of_other_formulas": [{"formula": "K2C3O3N3H", "space_group": "Cmcm", "share_of_atoms": 0.36, "formation_energy_eV_per_atom": -1.063}, {"formula": "N2", "space_group": "P4_2/mnm", "share_of_atoms": 0.24, "formation_energy_eV_per_atom": -0.047, "structure_is_from": "the Materials Project"}, {"formula": "NH4CH2O2N", "space_group": "Ibam", "share_of_atoms": 0.22, "formation_energy_eV_per_atom": -0.731, "structure_is_from": "the Materials Project"}, {"formula": "NH3", "space_group": "P2_13", "share_of_atoms": 0.12, "formation_energy_eV_per_atom": -0.365, "structure_is_from": "the Materials Project"}, {"formula": "K2CO3", "space_group": "P2_1/c", "share_of_atoms": 0.06, "formation_energy_eV_per_atom": -1.955, "structure_is_from": "the Materials Project"}], "energy_above_that_mixture_meV_per_atom": 297}, "structure": {"cell": {"a": 6.879, "b": 9.235, "c": 9.97, "alpha": 110.67, "beta": 108.36, "gamma": 97.03}, "sites": [["K", "2i", 0.0036, 0.1706, 0.1575], ["K", "2i", 0.4227, 0.6151, 0.687], ["C", "2i", 0.1673, 0.4002, 0.9138], ["C", "2i", 0.2913, 0.5634, 0.0118], ["C", "2i", 0.474, 0.7705, 0.2093], ["O", "2i", 0.1135, 0.3831, 0.6576], ["O", "2i", 0.1706, 0.8135, 0.6323], ["O", "2i", 0.2323, 0.4949, 0.3548], ["O", "2i", 0.3353, 0.0832, 0.0811], ["N", "2i", -0.0038, 0.1573, 0.8375], ["N", "2i", 0.0156, 0.8255, 0.2893], ["N", "2i", 0.0925, 0.3264, 0.7569], ["N", "2i", 0.1071, 0.2935, 0.9639], ["N", "2i", 0.3383, 0.6723, 0.96], ["N", "2i", 0.349, 0.1847, 0.4283], ["N", "2i", 0.3839, 0.1585, 0.5346], ["N", "2i", 0.3728, 0.6192, 0.1694], ["N", "2i", 0.4116, 0.1132, 0.6395], ["N", "2i", 0.4595, 0.8086, 0.0903], ["H", "2i", 0.0619, 0.7533, 0.5264], ["H", "2i", 0.1033, 0.5287, 0.3581], ["H", "2i", 0.2354, 0.9119, 0.6309], ["H", "2i", 0.2708, 0.5389, 0.2869], ["H", "2i", 0.3836, 0.1091, 0.0081], ["H", "2i", 0.4001, 0.9985, 0.097]], "relaxed_in": "r²SCAN+rVV10", "before_relaxation": {"source": "a calculated one from the Materials Cloud three-dimensional crystals database, as copied in the data set Massive Atomic Diversity", "space_group": "P-1", "cell": {"a": 7.081, "b": 9.347, "c": 9.951, "alpha": 110.47, "beta": 105.96, "gamma": 99.89}, "sites": [["K", "2i", 0.0175, 0.1702, 0.1637], ["K", "2i", 0.4132, 0.6257, 0.6833], ["C", "2i", 0.1659, 0.4043, 0.913], ["C", "2i", 0.2905, 0.5674, 0.0103], ["C", "2i", 0.4796, 0.7746, 0.2044], ["O", "2i", 0.0839, 0.4005, 0.6598], ["O", "2i", 0.165, 0.8051, 0.6271], ["O", "2i", 0.2535, 0.495, 0.3513], ["O", "2i", 0.3275, 0.0753, 0.0756], ["N", "2i", 0.0018, 0.1577, 0.8343], ["N", "2i", 0.0239, 0.8175, 0.2902], ["N", "2i", 0.0787, 0.3366, 0.7568], ["N", "2i", 0.1167, 0.2908, 0.9606], ["N", "2i", 0.3313, 0.6789, 0.9585], ["N", "2i", 0.3361, 0.1784, 0.435], ["N", "2i", 0.3723, 0.1533, 0.5417], ["N", "2i", 0.3807, 0.6221, 0.1659], ["N", "2i", 0.4005, 0.1107, 0.6473], ["N", "2i", 0.4553, 0.8138, 0.0851], ["H", "2i", 0.0673, 0.7386, 0.5184], ["H", "2i", 0.1248, 0.5253, 0.3513], ["H", "2i", 0.2312, 0.9061, 0.6264], ["H", "2i", 0.2972, 0.5395, 0.2823], ["H", "2i", 0.3846, 0.105, 0.005], ["H", "2i", 0.3881, 0.9903, 0.09]]}}, "notes_on_the_results": {"notes": ["DFT reaches this structure both by itself and after a learned potential has taken the relaxation's first steps. No distortion of lower symmetry was looked for, except any that an order of spins or orbitals brings, so the crystal may be unstable against one.", "No moments survive from a start with parallel spins.", "The band gap is indirect, from the zone-boundary point k = (0.5, 0.5, −0.5) to the zone-boundary point k = (0.5, 0, −0.5). The least direct gap lies at the zone-boundary point k = (0.5, 0.5, −0.5). Here k is in the reciprocal axes of the conventional cell."]}, "run_times": {"relaxation_and_ground_state": ["The learned potential PET-MAD, first guess at the structure, which DFT may not use (50 atoms): 25 s on 4 vCPUs (Intel Xeon).", "r²SCAN+rVV10 single point, 3 runs (50 atoms): from 17 s (24 k-points, spin-polarised) to 24 s (80 k-points) on 16 vCPUs (AMD EPYC), summing to 60 s.", "r²SCAN+rVV10 relaxation, 2 runs (50 atoms): 18 s (12 k-points, 11 steps) and 37 s (24 k-points, 13 steps) on 16 vCPUs (AMD EPYC).", "r²SCAN+rVV10 single point with band energies, 2 runs (50 atoms, 36 k-points): 17 s (bands at 39 k-points) and 27 s (bands at 77 k-points) on 16 vCPUs (AMD EPYC).", "Together these used 44 vCPU-minutes."]}}